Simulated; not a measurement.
{"material": "monolayer antimonene on Ir(110)", "family": "contacts to monolayer semiconductors", "design": {"channel": "antimonene", "contact": "Ir", "face": "(110)"}, "system": "monolayer antimonene on Ir(110)", "channel": "antimonene", "contact": "Ir", "contact_structure": "fcc", "contact_face": "(110)", "method": "One unstrained sheet on a slab of the contact, relaxed in r²SCAN+rVV10 by our DFT code, with 0.1 eV of Gaussian smearing, from a structure that the learned potential PET-MAD had chosen and relaxed. The Fermi level and the electrostatic potential are from r²SCAN+rVV10 single points in our DFT code. The work of separation is from r²SCAN+rVV10 single points on the whole and its two parts, in our DFT code. The free sheet's HSE06 band edges, from our DFT code, with corrections for spin–orbit coupling and the k-mesh from r²SCAN+rVV10 in VASP 6.6.1 (our patched build), are placed by the electrostatic potential at the sheet's innermost atoms. The values are the cells' weighted mean. The sheet can shift the work function even of this contact's underside, so that is taken from a single point on each bare slab, with the contact's atoms left in place, in r²SCAN+rVV10 in our DFT code. The change in the vacuum level is counted from that bare underside too, so it includes any change that the sheet makes by moving the contact's top atoms.", "check_against_measurements": {"summary": "Against published spectra of 18 monolayers on clean conductors (such as those of Bruix et al.), hole barriers were 0.20 eV off (root mean square, and 0.64 at worst), and the change from one channel to another 0.13 eV off, while three monolayer transistors' electron barriers (Xing et al. and Liu et al.) were 0.16 to 0.63 eV under the calculated ones. The change from one contact to another is much less sure: in those spectra it was 0.23 eV off, no better than predicting no change (0.20), and in devices, mostly of thicker flakes that were calculated as one sheet, it was 0.34 eV off against 0.42, a gain that rests on one laboratory's series, with only 5 of 14 large calculated changes measured at half their size or more. One more measured contact gave no result, as its relaxation didn't settle. A later comparison, with one spectrum each of MoSSe, WSSe, PtTe₂, phosphorene, arsenene and PbI₂ (such as that of Sakano et al.), was worse: their hole barriers were 0.38 eV off (0.73 for phosphorene), and a change of channel 0.41 eV, against 0.73 for predicting none. Beyond those, only the dichalcogenides of Mo and W, PtSe₂, InSe and GaSe were compared. The other properties, the metallic compounds and most of the other contacts weren't.", "properties": {"electron barrier": {"bar": "missed, with an error of 0.23 eV in a change of contact in spectra, against 0.20 for predicting no change, though it met the bar in devices and, over all the spectra, for a change of channel", "least_change_taken_as_resolved": "0.45 eV"}, "hole barrier": {"bar": "missed, with an error of 0.23 eV in a change of contact in spectra, against 0.20 for predicting no change, though it met the bar in devices and, over all the spectra, for a change of channel", "least_change_taken_as_resolved": "0.45 eV"}}, "failed": {"a barrier's change between two contacts, against spectra": "an error in a change of 0.23 eV, against a bar of 0.40 and 0.20 for predicting no change, though it beat that against devices"}}, "limits": "This is an ideal, clean and static contact to an undoped sheet, unlike a metal that is evaporated straight onto one. The free sheet's edges are moved rigidly, which leaves out the contact's screening of the gap and the mixing of their states. Barriers read from transistors can be far lower. Only pure Fe, Co and Ni have spin, and no charge density wave is looked for, though a contact's free top layer can relax into one. A thin slab's work function and the change in its vacuum level swing with its thickness, and the sheet can settle differently on each slab. Here the two slabs' changes are 0.01 eV apart (0.3% of the work function).", "caution": "Some of these results are doubtful; see the notes after them.", "definitions": "The electron barrier is the sheet's conduction edge less the Fermi level, and the hole barrier the Fermi level less its valence edge. The spacing is between the two facing planes of atoms. The work of separation parts the two without letting either relax.", "free_sheet": {"structure": "buckled honeycomb", "lattice_A": [4.071, 4.071], "ionisation_energy_eV": 4.9, "electron_affinity_eV": 3.431}, "values": {"electron_barrier_eV": 0.892, "hole_barrier_eV": 0.578, "work_function_of_slab_underside_eV": 5.043, "vacuum_level_change_on_adding_sheet_eV": -0.775, "rigid_work_of_separation_J_per_m2": 3.653, "spacing_between_outer_planes_A": 1.984}, "cells": [{"contact_thickness": "6 planes", "contact_strains": [0.0349, -0.0295], "area_A2": 114.8, "weight": 0.5, "values": {"electron_barrier_eV": 0.908, "hole_barrier_eV": 0.562, "work_function_of_slab_underside_eV": 5.056, "vacuum_level_change_on_adding_sheet_eV": -0.768, "rigid_work_of_separation_J_per_m2": 3.49, "spacing_between_outer_planes_A": 2.098}, "largest_force_eV_per_A": 0.026, "structure_from_learned_potential": {"cell_A": [[8.141, 0.0, 0.0], [0.0, 14.101, 0.0], [0.0, 0.0, 25.082]], "symbols": ["Sb", "Sb", "Sb", "Sb", "Sb", "Sb", "Sb", "Sb", "Sb", "Sb", "Sb", "Sb", "Sb", "Sb", "Sb", "Sb", "Ir", "Ir", "Ir", "Ir", "Ir", "Ir", "Ir", "Ir", "Ir", "Ir", "Ir", "Ir", "Ir", "Ir", "Ir", "Ir", "Ir", "Ir", "Ir", "Ir", "Ir", "Ir", "Ir", "Ir", "Ir", "Ir", "Ir", "Ir", "Ir", "Ir", "Ir", "Ir", "Ir", "Ir", "Ir", "Ir", "Ir", "Ir", "Ir", "Ir", "Ir", "Ir", "Ir", "Ir", "Ir", "Ir", "Ir", "Ir", "Ir", "Ir", "Ir", "Ir", "Ir", "Ir", "Ir", "Ir", "Ir", "Ir", "Ir", "Ir", "Ir", "Ir", "Ir", "Ir", "Ir", "Ir"], "positions_A": [[-0.214, 1.433, 15.815], [1.513, 2.015, 18.082], [4.093, 0.378, 15.759], [6.022, 0.706, 17.845], [2.372, 3.976, 16.133], [4.287, 5.449, 17.615], [0.033, 6.603, 15.099], [2.304, 9.348, 16.154], [6.129, 3.953, 15.821], [8.186, 4.967, 17.587], [4.03, 7.195, 15.37], [7.281, 9.645, 15.122], [0.566, 12.574, 15.826], [2.474, 13.348, 17.817], [4.442, 11.319, 15.772], [6.608, 11.996, 17.682], [7.397, 2.574, 13.567], [3.686, 1.362, 13.505], [0.018, -0.017, 13.657], [6.657, 5.117, 13.569], [2.928, 3.838, 13.581], [5.975, 7.718, 13.689], [2.239, 6.42, 13.596], [5.225, 10.279, 13.534], [1.495, 9.003, 13.67], [4.45, 12.866, 13.67], [0.724, 11.487, 13.542], [1.469, 1.921, 12.28], [5.922, 0.64, 12.29], [2.226, 13.457, 12.292], [0.755, 4.488, 12.276], [5.174, 3.209, 12.273], [0.01, 7.044, 12.227], [4.436, 5.758, 12.271], [7.418, 9.608, 12.223], [3.717, 8.342, 12.292], [6.66, 12.2, 12.275], [2.96, 10.896, 12.289], [3.701, 1.282, 10.945], [0.0, 0.0, 10.945], [4.441, 12.819, 10.945], [2.96, 3.846, 10.945], [7.401, 2.564, 10.945], [2.22, 6.41, 10.945], [6.661, 5.128, 10.945], [1.48, 8.973, 10.945], [5.921, 7.692, 10.945], [0.74, 11.537, 10.945], [5.181, 10.255, 10.945], [5.921, 0.641, 9.575], [2.22, 13.46, 9.575], [6.661, 12.178, 9.575], [5.181, 3.205, 9.575], [1.48, 1.923, 9.575], [4.441, 5.769, 9.575], [0.74, 4.487, 9.575], [3.701, 8.332, 9.575], [0.0, 7.05, 9.575], [2.96, 10.896, 9.575], [7.401, 9.614, 9.575], [0.0, 0.0, 8.163], [4.441, 12.819, 8.163], [0.74, 11.537, 8.163], [7.401, 2.564, 8.163], [3.701, 1.282, 8.163], [6.661, 5.128, 8.163], [2.96, 3.846, 8.163], [5.921, 7.692, 8.163], [2.22, 6.41, 8.163], [5.181, 10.255, 8.163], [1.48, 8.973, 8.163], [2.22, 13.46, 7.0], [6.661, 12.178, 7.0], [2.96, 10.896, 7.0], [1.48, 1.923, 7.0], [5.921, 0.641, 7.0], [0.74, 4.487, 7.0], [5.181, 3.205, 7.0], [0.0, 7.05, 7.0], [4.441, 5.769, 7.0], [7.401, 9.614, 7.0], [3.701, 8.332, 7.0]]}, "structure_after_dft": {"cell_A": [[8.141, 0.0, 0.0], [0.0, 14.101, 0.0], [0.0, 0.0, 25.082]], "symbols": ["Sb", "Sb", "Sb", "Sb", "Sb", "Sb", "Sb", "Sb", "Sb", "Sb", "Sb", "Sb", "Sb", "Sb", "Sb", "Sb", "Ir", "Ir", "Ir", "Ir", "Ir", "Ir", "Ir", "Ir", "Ir", "Ir", "Ir", "Ir", "Ir", "Ir", "Ir", "Ir", "Ir", "Ir", "Ir", "Ir", "Ir", "Ir", "Ir", "Ir", "Ir", "Ir", "Ir", "Ir", "Ir", "Ir", "Ir", "Ir", "Ir", "Ir", "Ir", "Ir", "Ir", "Ir", "Ir", "Ir", "Ir", "Ir", "Ir", "Ir", "Ir", "Ir", "Ir", "Ir", "Ir", "Ir", "Ir", "Ir", "Ir", "Ir", "Ir", "Ir", "Ir", "Ir", "Ir", "Ir", "Ir", "Ir", "Ir", "Ir", "Ir", "Ir"], "positions_A": [[-0.226, 1.453, 15.806], [1.542, 2.067, 18.028], [4.065, 0.339, 15.738], [5.968, 0.689, 17.799], [2.446, 4.008, 16.1], [4.27, 5.573, 17.605], [0.039, 6.567, 15.061], [2.291, 9.409, 16.14], [6.07, 3.948, 15.845], [8.216, 4.955, 17.544], [3.987, 7.258, 15.337], [7.321, 9.614, 15.053], [0.466, 12.588, 15.826], [2.413, 13.384, 17.789], [4.45, 11.3, 15.744], [6.521, 11.973, 17.715], [7.399, 2.57, 13.559], [3.678, 1.347, 13.503], [0.014, -0.009, 13.633], [6.644, 5.088, 13.565], [2.919, 3.821, 13.571], [5.928, 7.687, 13.651], [2.23, 6.405, 13.586], [5.227, 10.282, 13.53], [1.523, 9.028, 13.642], [4.435, 12.847, 13.632], [0.729, 11.524, 13.551], [1.468, 1.922, 12.264], [5.919, 0.643, 12.267], [2.22, 13.455, 12.265], [0.745, 4.482, 12.27], [5.172, 3.203, 12.273], [0.004, 7.05, 12.232], [4.435, 5.757, 12.272], [7.415, 9.618, 12.216], [3.704, 8.331, 12.276], [6.659, 12.194, 12.256], [2.956, 10.885, 12.276], [3.701, 1.282, 10.937], [0.0, 0.0, 10.937], [4.441, 12.819, 10.937], [2.96, 3.846, 10.937], [7.401, 2.564, 10.937], [2.22, 6.41, 10.937], [6.661, 5.128, 10.937], [1.48, 8.973, 10.937], [5.921, 7.692, 10.937], [0.74, 11.537, 10.937], [5.181, 10.255, 10.937], [5.921, 0.641, 9.597], [2.22, 13.46, 9.597], [6.661, 12.178, 9.597], [5.181, 3.205, 9.597], [1.48, 1.923, 9.597], [4.441, 5.769, 9.597], [0.74, 4.487, 9.597], [3.701, 8.332, 9.597], [0.0, 7.05, 9.597], [2.96, 10.896, 9.597], [7.401, 9.614, 9.597], [0.0, 0.0, 8.156], [4.441, 12.819, 8.156], [0.74, 11.537, 8.156], [7.401, 2.564, 8.156], [3.701, 1.282, 8.156], [6.661, 5.128, 8.156], [2.96, 3.846, 8.156], [5.921, 7.692, 8.156], [2.22, 6.41, 8.156], [5.181, 10.255, 8.156], [1.48, 8.973, 8.156], [2.22, 13.46, 7.02], [6.661, 12.178, 7.02], [2.96, 10.896, 7.02], [1.48, 1.923, 7.02], [5.921, 0.641, 7.02], [0.74, 4.487, 7.02], [5.181, 3.205, 7.02], [0.0, 7.05, 7.02], [4.441, 5.769, 7.02], [7.401, 9.614, 7.02], [3.701, 8.332, 7.02]]}}, {"contact_thickness": "7 planes", "contact_strains": [0.0349, -0.0295], "area_A2": 114.8, "weight": 0.5, "values": {"electron_barrier_eV": 0.876, "hole_barrier_eV": 0.594, "work_function_of_slab_underside_eV": 5.03, "vacuum_level_change_on_adding_sheet_eV": -0.781, "rigid_work_of_separation_J_per_m2": 3.817, "spacing_between_outer_planes_A": 1.87}, "largest_force_eV_per_A": 0.025, "structure_from_learned_potential": {"cell_A": [[8.141, 0.0, 0.0], [0.0, 14.101, 0.0], [0.0, 0.0, 26.258]], "symbols": ["Sb", "Sb", "Sb", "Sb", "Sb", "Sb", "Sb", "Sb", "Sb", "Sb", "Sb", "Sb", "Sb", "Sb", "Sb", "Sb", "Ir", "Ir", "Ir", "Ir", "Ir", "Ir", "Ir", "Ir", "Ir", "Ir", "Ir", "Ir", "Ir", "Ir", "Ir", "Ir", "Ir", "Ir", "Ir", "Ir", "Ir", "Ir", "Ir", "Ir", "Ir", "Ir", "Ir", "Ir", "Ir", "Ir", "Ir", "Ir", "Ir", "Ir", "Ir", "Ir", "Ir", "Ir", "Ir", "Ir", "Ir", "Ir", "Ir", "Ir", "Ir", "Ir", "Ir", "Ir", "Ir", "Ir", "Ir", "Ir", "Ir", "Ir", "Ir", "Ir", "Ir", "Ir", "Ir", "Ir", "Ir", "Ir", "Ir", "Ir", "Ir", "Ir", "Ir", "Ir", "Ir", "Ir", "Ir", "Ir", "Ir", "Ir", "Ir", "Ir", "Ir"], "positions_A": [[6.117, -0.674, 16.829], [8.197, 1.375, 17.273], [10.462, -1.306, 16.566], [11.232, 1.374, 17.59], [8.925, 4.33, 16.338], [11.389, 4.115, 19.112], [6.812, 6.949, 17.124], [8.797, 7.076, 19.23], [13.354, 3.438, 16.411], [16.705, 4.219, 19.258], [11.049, 6.557, 17.537], [13.072, 7.73, 19.129], [8.712, 9.964, 17.127], [10.624, 11.07, 18.955], [12.8, 10.029, 17.459], [14.914, 11.373, 18.765], [7.409, 2.56, 15.03], [3.731, 1.343, 15.03], [-0.054, -0.059, 15.054], [6.734, 5.224, 15.12], [2.983, 3.852, 14.921], [5.935, 7.76, 14.887], [2.244, 6.423, 15.037], [5.155, 10.236, 14.941], [1.49, 8.932, 14.908], [4.419, 12.814, 14.968], [0.723, 11.501, 14.981], [1.493, 1.908, 13.675], [5.916, 0.626, 13.662], [2.205, 13.48, 13.629], [0.74, 4.508, 13.566], [5.201, 3.2, 13.612], [0.024, 7.085, 13.639], [4.455, 5.785, 13.682], [7.399, 9.619, 13.656], [3.698, 8.32, 13.67], [6.654, 12.16, 13.656], [2.956, 10.889, 13.652], [3.701, 1.282, 12.279], [0.0, 0.0, 12.279], [4.441, 12.819, 12.279], [2.96, 3.846, 12.279], [7.401, 2.564, 12.279], [2.22, 6.41, 12.279], [6.661, 5.128, 12.279], [1.48, 8.973, 12.279], [5.921, 7.692, 12.279], [0.74, 11.537, 12.279], [5.181, 10.255, 12.279], [5.921, 0.641, 10.946], [2.22, 13.46, 10.946], [6.661, 12.178, 10.946], [5.181, 3.205, 10.946], [1.48, 1.923, 10.946], [4.441, 5.769, 10.946], [0.74, 4.487, 10.946], [3.701, 8.332, 10.946], [0.0, 7.05, 10.946], [2.96, 10.896, 10.946], [7.401, 9.614, 10.946], [0.0, 0.0, 9.584], [4.441, 12.819, 9.584], [0.74, 11.537, 9.584], [7.401, 2.564, 9.584], [3.701, 1.282, 9.584], [6.661, 5.128, 9.584], [2.96, 3.846, 9.584], [5.921, 7.692, 9.584], [2.22, 6.41, 9.584], [5.181, 10.255, 9.584], [1.48, 8.973, 9.584], [2.22, 13.46, 8.199], [6.661, 12.178, 8.199], [2.96, 10.896, 8.199], [1.48, 1.923, 8.199], [5.921, 0.641, 8.199], [0.74, 4.487, 8.199], [5.181, 3.205, 8.199], [0.0, 7.05, 8.199], [4.441, 5.769, 8.199], [7.401, 9.614, 8.199], [3.701, 8.332, 8.199], [4.441, 12.819, 7.0], [0.74, 11.537, 7.0], [5.181, 10.255, 7.0], [3.701, 1.282, 7.0], [8.141, 14.101, 7.0], [2.96, 3.846, 7.0], [7.401, 2.564, 7.0], [2.22, 6.41, 7.0], [6.661, 5.128, 7.0], [1.48, 8.973, 7.0], [5.921, 7.692, 7.0]]}, "structure_after_dft": {"cell_A": [[8.141, 0.0, 0.0], [0.0, 14.101, 0.0], [0.0, 0.0, 26.258]], "symbols": ["Sb", "Sb", "Sb", "Sb", "Sb", "Sb", "Sb", "Sb", "Sb", "Sb", "Sb", "Sb", "Sb", "Sb", "Sb", "Sb", "Ir", "Ir", "Ir", "Ir", "Ir", "Ir", "Ir", "Ir", "Ir", "Ir", "Ir", "Ir", "Ir", "Ir", "Ir", "Ir", "Ir", "Ir", "Ir", "Ir", "Ir", "Ir", "Ir", "Ir", "Ir", "Ir", "Ir", "Ir", "Ir", "Ir", "Ir", "Ir", "Ir", "Ir", "Ir", "Ir", "Ir", "Ir", "Ir", "Ir", "Ir", "Ir", "Ir", "Ir", "Ir", "Ir", "Ir", "Ir", "Ir", "Ir", "Ir", "Ir", "Ir", "Ir", "Ir", "Ir", "Ir", "Ir", "Ir", "Ir", "Ir", "Ir", "Ir", "Ir", "Ir", "Ir", "Ir", "Ir", "Ir", "Ir", "Ir", "Ir", "Ir", "Ir", "Ir", "Ir", "Ir"], "positions_A": [[6.605, -1.533, 16.317], [7.898, 1.391, 17.314], [10.452, -1.097, 16.436], [10.759, 2.067, 17.219], [8.815, 4.455, 16.298], [11.324, 4.23, 19.181], [6.516, 6.841, 17.161], [8.609, 7.246, 19.119], [13.402, 3.403, 16.402], [16.634, 4.363, 19.282], [10.913, 6.632, 17.534], [12.832, 7.82, 19.212], [8.931, 9.962, 17.241], [10.787, 11.326, 18.961], [12.855, 10.052, 17.502], [15.022, 11.283, 18.882], [7.392, 2.566, 14.99], [3.74, 1.267, 14.97], [0.131, 0.051, 15.077], [6.646, 5.212, 15.025], [2.933, 3.796, 15.046], [5.922, 7.769, 14.898], [2.226, 6.41, 15.022], [5.16, 10.236, 14.967], [1.479, 8.937, 14.922], [4.425, 12.82, 14.933], [0.644, 11.464, 15.054], [1.481, 1.918, 13.628], [5.949, 0.635, 13.657], [2.236, 13.494, 13.593], [0.752, 4.512, 13.579], [5.172, 3.192, 13.608], [0.011, 7.085, 13.641], [4.429, 5.778, 13.65], [7.397, 9.595, 13.643], [3.68, 8.323, 13.677], [6.647, 12.135, 13.573], [2.944, 10.887, 13.65], [3.701, 1.282, 12.28], [0.0, 0.0, 12.28], [4.441, 12.819, 12.28], [2.96, 3.846, 12.28], [7.401, 2.564, 12.28], [2.22, 6.41, 12.28], [6.661, 5.128, 12.28], [1.48, 8.973, 12.28], [5.921, 7.692, 12.28], [0.74, 11.537, 12.28], [5.181, 10.255, 12.28], [5.921, 0.641, 10.946], [2.22, 13.46, 10.946], [6.661, 12.178, 10.946], [5.181, 3.205, 10.946], [1.48, 1.923, 10.946], [4.441, 5.769, 10.946], [0.74, 4.487, 10.946], [3.701, 8.332, 10.946], [0.0, 7.05, 10.946], [2.96, 10.896, 10.946], [7.401, 9.614, 10.946], [0.0, 0.0, 9.606], [4.441, 12.819, 9.606], [0.74, 11.537, 9.606], [7.401, 2.564, 9.606], [3.701, 1.282, 9.606], [6.661, 5.128, 9.606], [2.96, 3.846, 9.606], [5.921, 7.692, 9.606], [2.22, 6.41, 9.606], [5.181, 10.255, 9.606], [1.48, 8.973, 9.606], [2.22, 13.46, 8.207], [6.661, 12.178, 8.207], [2.96, 10.896, 8.207], [1.48, 1.923, 8.207], [5.921, 0.641, 8.207], [0.74, 4.487, 8.207], [5.181, 3.205, 8.207], [0.0, 7.05, 8.207], [4.441, 5.769, 8.207], [7.401, 9.614, 8.207], [3.701, 8.332, 8.207], [4.441, 12.819, 7.025], [0.74, 11.537, 7.025], [5.181, 10.255, 7.025], [3.701, 1.282, 7.025], [8.141, 14.101, 7.025], [2.96, 3.846, 7.025], [7.401, 2.564, 7.025], [2.22, 6.41, 7.025], [6.661, 5.128, 7.025], [1.48, 8.973, 7.025], [5.921, 7.692, 7.025]]}}], "notes_on_the_results": {"notes": ["in the first cell, the atoms of the sheet's lowest plane lie from 1.48 to 2.52 Å over the contact's top plane, and the barriers are means over places that differ by up to 0.28 eV", "in the second cell, the atoms of the sheet's lowest plane lie from 1.31 to 2.54 Å over the contact's top plane, and the barriers are means over places that differ by up to 0.26 eV", "a bond in the sheet has changed by over 10%, so the barriers only say where the free sheet's edges would lie"]}, "run_times": ["starting structure from the learned potential PET-MAD, 2 runs (82 to 93 atoms): 93 to 118 s each on 16 vCPUs (AMD EPYC, Intel Xeon).", "r²SCAN+rVV10 relaxation in our DFT code, 2 runs (82 to 93 atoms): 889 to 3,814 s each on 16 vCPUs (AMD EPYC).", "r²SCAN+rVV10 single point in our DFT code, 2 runs (82 to 93 atoms): 124 to 144 s each on 60 vCPUs (AMD EPYC).", "r²SCAN+rVV10 single points on the whole and its two parts in our DFT code, 2 runs (82 to 93 atoms): 447 to 612 s each on 16 vCPUs (AMD EPYC).", "single point in r²SCAN+rVV10, in our DFT code, 2 runs (66 to 77 atoms): 97 to 148 s each on 16 vCPUs (AMD EPYC)."]}